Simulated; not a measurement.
{"formula": "NbCoSn", "space_group": "F-43m", "property": "lattice thermal conductivity", "of": {"temperature_K": 600}, "method": {"name": "the phonons' Boltzmann equation with three-phonon, four-phonon and isotope scattering, and wave-like tunnelling between branches, on forces from r²SCAN", "program": "The DFT code, phono3py 4.13 and FourPhonon 1.3, with our own scripts for the force constants", "known_error": "In our test of r²SCAN near 300 K on 44 crystals that are bonded in three dimensions, it lay typically 13% above single crystals' measured values and 50% above polycrystals', and one in ten was off by a factor of 2."}, "notes": ["The conductivity is a mean over directions, for the perfect lattice as it is at 0 K, whether or not that survives to this temperature.", "The force constants were fitted to the forces in 78 randomly displaced supercells, with Born charges found by perturbation theory with r²SCAN.", "The strongest bonds set the cubic forces' share, which says little of a loosely held atom.", "The carriers' medians are weighted by the heat that each mode carries, and that of the free path needn't be the product of the other two. These medians follow whichever modes still carry the heat, so more scattering can raise them.", "Branches are counted from the lowest at each wavevector.", "The phonons' mesh has 4,913 wavevectors, and a listed mode's share of the heat is that of all its equivalent wavevectors together. The modes nearest Γ also stand for the longer waves that the mesh misses, so their shares, and those of the lowest frequencies, depend on the mesh.", "Tunnelling between branches is in the conductivity, and is left out of the shares of the heat and of the medians.", "The grains' walls are taken to scatter every phonon.", "The crystal is taken as perfectly ordered, and any mixing of its elements on one kind of site, as in a solid solution, would usually lower the conductivity, and greatly if their masses differ widely.", "Wavevectors q are in the reciprocal axes of the conventional cell.", "The values leave out spin–orbit coupling.", "The remaining notes are on the crystal's structure and ground state.", "In an intermetallic compound, boride, carbide or silicide of a transition metal, the gap in r²SCAN can be too wide as well as too narrow."], "caution": "The crystal's structure or ground state is in some doubt; see the notes after the results.", "structure": {"cell": {"a": 5.93}, "sites": [["Nb", "4a", 0, 0, 0], ["Co", "4c", 0.25, 0.25, 0.25], ["Sn", "4b", 0.5, 0.5, 0.5]], "relaxed_in": "r²SCAN", "starting_structure": "a calculated one from the Materials Project"}, "values": {"conductivity_W_per_m_K": 11, "isotopically_pure_conductivity_W_per_m_K": 11, "conductivity_in_100_nm_grains_W_per_m_K": 8.1, "frequency_below_which_heat_is_carried_in_100_nm_grains_cm-1": {"50%": 111, "90%": 201}, "percent_of_heat_by_the_lowest_three_branches_in_100_nm_grains": 79, "lattice_thermal_diffusivity_mm2_per_s": 4.7, "isochoric_heat_capacity_MJ_per_m3_K": 2.34, "heat_carriers": {"median_free_path_nm": 27, "median_speed_km_per_s": 3.0, "median_lifetime_ps": 6.8, "percent_of_heat_capacity_that_carries_half_the_heat": 3.3}, "frequency_below_which_heat_is_carried_cm-1": {"50%": 97, "90%": 195}, "percent_of_heat_by_frequency_cm-1": {"0 to 25": 5, "25 to 50": 14, "50 to 75": 17, "75 to 100": 17, "100 to 125": 17, "125 to 150": 10, "150 to 175": 4, "175 to 200": 8, "200 to 225": 5, "over 225": 3}, "percent_of_heat_by_branch": {"1": 22, "2": 28, "3": 33, "4": 9, "5": 3, "6": 3, "7 to 9": 2}, "modes_that_carry_the_most_heat": [{"branch": 3, "at": "q = (1/17, 1/17, 1/17)", "equivalent_wavevectors": 8, "frequency_cm-1": 32, "speed_km_per_s": 5.5, "lifetime_ps": 61, "percent_of_heat": 4.0}, {"branch": 3, "at": "q = (3/17, 1/17, 1/17)", "equivalent_wavevectors": 24, "frequency_cm-1": 63, "speed_km_per_s": 5.7, "lifetime_ps": 17, "percent_of_heat": 2.6}, {"branch": 3, "at": "q = (2/17, 0, 0)", "equivalent_wavevectors": 6, "frequency_cm-1": 40, "speed_km_per_s": 6.0, "lifetime_ps": 31, "percent_of_heat": 1.6}, {"branch": 3, "at": "q = (2/17, 2/17, 0)", "equivalent_wavevectors": 12, "frequency_cm-1": 52, "speed_km_per_s": 5.5, "lifetime_ps": 21, "percent_of_heat": 1.6}, {"branch": 1, "at": "q = (1/17, 1/17, 1/17)", "equivalent_wavevectors": 8, "frequency_cm-1": 19, "speed_km_per_s": 3.4, "lifetime_ps": 57, "percent_of_heat": 1.4}, {"branch": 2, "at": "q = (1/17, 1/17, 1/17)", "equivalent_wavevectors": 8, "frequency_cm-1": 19, "speed_km_per_s": 3.4, "lifetime_ps": 57, "percent_of_heat": 1.4}, {"branch": 3, "at": "q = (5/17, 3/17, 1/17)", "equivalent_wavevectors": 48, "frequency_cm-1": 107, "speed_km_per_s": 5.0, "lifetime_ps": 6.8, "percent_of_heat": 1.4}, {"branch": 3, "at": "q = (3/17, 3/17, 1/17)", "equivalent_wavevectors": 24, "frequency_cm-1": 79, "speed_km_per_s": 5.2, "lifetime_ps": 12, "percent_of_heat": 1.3}], "heat_capacity_weighted_anharmonic_linewidth_percent_of_frequency": 1.2, "cubic_forces_at_classical_thermal_displacements_percent_of_harmonic": 17, "four_phonon_percent_of_heat_carrying_phonons_scattering": 6, "tunnelling_percent_of_conductivity": 1}, "measured": ["The measured thermal conductivity of the lattice is about 10.8 W/(m K), at room temperature, by subtracting the carriers' share, on an annealed ingot (Yan et al., Science and Technology of Advanced Materials, 2020).", "Defects scatter too, so a real sample's value tends to lie below a perfect crystal's."], "ground_state": {"method": "r²SCAN", "program": "dft", "energy_above_hull_meV_per_atom": 0, "magnetic_order": "none"}, "notes_on_the_results": {"notes": ["The conductivity would be 7% higher without four-phonon scattering, and 2% lower in the relaxation-time approximation.", "Our own correction for the longest sound waves, which phono3py's mesh samples poorly, gives 6% of the conductivity.", "By the fitted force constants, the lowest optical mode at Γ is 210 cm⁻¹, with 54% of its kinetic energy on Nb and 46% on Sn; and the lowest mode of the waves that double the cell, at X, is 100 cm⁻¹, moving the atoms mostly across the wavevector, with 60% of its kinetic energy on Sn, 28% on Nb and 12% on Co. A mode can be low because its atoms are heavy, so these shares needn't show which atom is held most loosely.", "A separate calculation of its harmonic spectrum, by frozen waves, found no imaginary mode at its own wavevectors.", "The remaining notes are on the crystal's structure and ground state.", "Learned potentials relaxed some other structures of this formula and put them higher, and DFT didn't calculate them, so one may still be lower."]}, "run_times": {"this_property": ["Drawing of randomly displaced supercells: 2 s on 4 vCPUs (Intel Xeon).", "r²SCAN single point, 82 runs: from 14 s (18 atoms, 3×3×3 k-mesh) to 68 s (30 atoms, 12 k-points) on 4 vCPUs, summing to 47 min.", "r²SCAN DFPT permittivity and Born charges with their ground state (3 atoms, 7×7×7 k-mesh, further k-points of its own for the field's response): 30 s on 4 vCPUs (Intel Xeon Platinum 8259CL).", "phono3py and FourPhonon, phonon Boltzmann transport with three-phonon scattering and randomly sampled four-phonon processes, after a fit of force constants to given forces (3 atoms, 4,913 three-phonon q-points): 73 s on 16 vCPUs (AMD EPYC).", "Together these used 3.5 vCPU-hours."]}}